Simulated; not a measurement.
{"formula": "CsLiSrCl4", "space_group": "P2_1/m", "property": "band gap", "method": {"name": "HSE06, without phonons or spin–orbit coupling, but for the values that name the coupling", "program": "dft"}, "structure": {"cell": {"a": 6.636, "b": 6.883, "c": 9.343, "beta": 110.74}, "sites": [["Cs", "2e", 0.2382, 0.25, 0.4377], ["Li", "2e", 0.7099, 0.25, 0.8154], ["Sr", "2e", 0.2731, 0.25, 0.95], ["Cl", "2e", 0.9059, 0.25, 0.6584], ["Cl", "2e", 0.9265, 0.25, 0.0679], ["Cl", "4f", 0.4753, -0.005, 0.7878]], "relaxed_in": "r²SCAN+rVV10", "starting_structure": "a calculated one from the Alexandria database"}, "values": {"band_gap_eV": 6.5, "gap_type": "direct", "valence_top_at": "Γ", "conduction_bottom_at": "Γ", "least_direct_gap_eV": 6.5, "band_gap_with_spin_orbit_eV": 6.49}, "ground_state": {"method": "r²SCAN+rVV10", "program": "dft", "energy_above_hull_meV_per_atom": 28, "band_gap_eV": 5.79, "magnetic_order": "none"}, "notes_on_the_results": {"notes": ["The gap with spin–orbit coupling is HSE06's, less the 0.01 eV that the coupling takes from the gap in r²SCAN on this structure."], "on_the_method": {"known_error": "In our tests on 19 halides to which it gave over 6 eV, HSE06 was 2 eV narrower than the measured gap on average."}}, "run_times": {"this_property": ["HSE06 single point with band energies (14 atoms, 18 k-points, bands at 7 k-points): 9 s on 16 vCPUs (AMD EPYC).", "r²SCAN single point, 2 runs (14 atoms): 15 s (24 k-points) and 21 s (96 k-points) on 4 vCPUs (Intel Xeon).", "r²SCAN single point with band energies (14 atoms, 24 k-points, bands at 84 k-points): 12 s on 16 vCPUs (Intel Xeon).", "r²SCAN single point with band energies (14 atoms, 24 k-points, bands at 22 k-points): 15 s on 4 vCPUs (Intel Xeon).", "r²SCAN+SOC single point with band energies (14 atoms, 24 k-points, with a search for the band edges over many further k-points): 24 s on 16 vCPUs (Intel Xeon).", "Together these used 15 vCPU-minutes.", "Of these, the runs added for a study of the band edges with spin–orbit coupling (methods run: r²SCAN, r²SCAN+SOC) used 13 vCPU-minutes.", "A calculation may also rest on runs that weren't added for it."]}}